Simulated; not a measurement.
{"formula": "ScPd3Ga3", "space_group": "R-3", "property": "electric field gradients and quadrupole couplings", "method": {"name": "r²SCAN", "program": "our DFT code", "known_error": "In our tests on 74 crystals, 83 quadrupole couplings of various elements lay typically 10% from the measured ones, and within 25% four times in five, though small ones can be far off."}, "notes": ["The gradients are for atoms at rest. Vzz is the tensor's principal value of largest size. A coupling is the size of eQVzz/h, for the isotope's tabulated quadrupole moment Q (Stone, IAEA, INDC(NDS)-0833, 2021).", "The gradient at Pd is what is left of large parts that cancel. In our repeats of gradients over 0.3 × 10²¹ V/m² that passed our other checks, our DFT code's and VASP's sizes differed by over a quarter at 3 of 36 sites of Pd and 12 of 55 of Pt."], "caution": "Some of these results are doubtful; see the notes after them.", "structure": {"cell": {"a": 6.769, "c": 17.444}, "sites": [["Sc", "6c", 0, 0, 0.1618], ["Pd", "18f", 0.0079, 0.253, 0.5661], ["Ga", "18f", 0.0187, 0.4092, 0.3791]], "relaxed_in": "r²SCAN", "starting_structure": "a calculated one from the Alexandria database"}, "values": {"sites": {"Sc": {"Vzz_1e21_V_per_m2": 1.63, "asymmetry": 0.0, "isotope": "45Sc", "quadrupole_coupling_size_MHz": 8.69, "highest_NQR_line_MHz": 1.86}, "Pd": {"Vzz_1e21_V_per_m2": 5.26, "asymmetry": 0.27, "isotope": "105Pd", "quadrupole_coupling_size_MHz": 84.0, "highest_NQR_line_MHz": 24.8}, "Ga": {"Vzz_1e21_V_per_m2": 6.53, "asymmetry": 0.23, "Vzz_axis": "at right angles to c", "isotope": "69Ga", "quadrupole_coupling_size_MHz": 27.0, "highest_NQR_line_MHz": 13.6}}}, "ground_state": {"method": "r²SCAN", "program": "our DFT code", "energy_above_hull_meV_per_atom": 97, "magnetic_order": "none"}, "notes_on_the_results": {"notes": ["By Löwdin's projections, Ga's p orbital along the axis of Vzz holds 0.63 electrons, and the two across it 0.80 each on average. These counts move charge from anions to cations, so they compare only between sites with like neighbours, and to about 0.03 electron. In our tests an imbalance of under 0.2 electron followed the gradient poorly.", "At Sc and Pd, a coarser mesh of k-points may change the gradient by up to a quarter, or by 0.04 × 10²¹ V/m² where it is small."]}, "run_times": {"this_property": ["Our DFT code, r²SCAN single point with electric field gradients, 2 runs (14 atoms): 16 s (432 k-points) and 34 s (10×10×10 k-mesh) on 16 vCPUs (Intel Xeon).", "Our DFT code, r²SCAN single point (14 atoms, 432 k-points): 29 s on 16 vCPUs (Intel Xeon).", "Together these used 21 vCPU-minutes."]}}